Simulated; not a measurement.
{"formula": "Sr2ZnSbP", "space_group": "P2_1/m", "property": "electric field gradients and quadrupole couplings", "method": {"name": "r²SCAN+rVV10", "program": "dft", "known_error": "In our tests on 74 crystals, 83 quadrupole couplings of various elements lay typically 10% from the measured ones, and within 25% four times in five, though small ones can be far off."}, "notes": ["The gradients are for atoms at rest. Vzz is the tensor's principal value of largest size. A coupling is the size of eQVzz/h, for the isotope's tabulated quadrupole moment Q (Stone, IAEA, INDC(NDS)-0833, 2021). A site's number counts its element's sites in the structure's order.", "Spin–orbit coupling is left out, which can move the gradients at and beside Sb. In our tests it moved some heavy elements' by next to nothing, and Bi's in Bi₂Se₃ by over half.", "The remaining notes are on the crystal's structure and ground state.", "Without spin–orbit coupling, a narrow gap in r²SCAN+rVV10 of a compound of Sb, Te, Hg or Tl can be too wide as well as too narrow."], "caution": "Some of these results are doubtful; see the notes after them.", "structure": {"cell": {"a": 7.528, "b": 4.423, "c": 9.309, "beta": 106.76}, "sites": [["Sr", "2e", 0.1894, 0.25, 0.3951], ["Sr", "2e", 0.2263, 0.25, 0.9698], ["Zn", "2e", 0.5143, 0.25, 0.7379], ["Sb", "2e", 0.6901, 0.25, 0.3018], ["P", "2e", 0.8259, 0.25, 0.8234]], "relaxed_in": "r²SCAN+rVV10", "starting_structure": "a calculated one from the Alexandria database"}, "values": {"sites": {"Sr1": {"Vzz_1e21_V_per_m2": 7.4, "asymmetry": 0.14, "isotope": "87Sr", "quadrupole_coupling_size_MHz": 54.6, "highest_NQR_line_MHz": 9.08}, "Sr2": {"Vzz_1e21_V_per_m2": 3.19, "asymmetry": 0.19, "isotope": "87Sr", "quadrupole_coupling_size_MHz": 23.5, "highest_NQR_line_MHz": 3.91}, "Zn": {"Vzz_1e21_V_per_m2": 11.7, "asymmetry": 0.58, "isotope": "67Zn", "quadrupole_coupling_size_MHz": 34.7, "highest_NQR_line_MHz": 9.82}, "Sb": {"Vzz_1e21_V_per_m2": 7.19, "asymmetry": 0.71, "Vzz_axis": "along b", "isotope": "121Sb", "quadrupole_coupling_size_MHz": 94.3, "highest_NQR_line_MHz": 26.2}, "P": {"Vzz_1e21_V_per_m2": -3.64, "asymmetry": 0.94}}}, "ground_state": {"method": "r²SCAN+rVV10", "program": "dft", "energy_above_hull_meV_per_atom": 9, "magnetic_order": "none"}, "notes_on_the_results": {"notes": ["By Löwdin's projections, Sb's p orbital along the axis of Vzz holds 1.37 electrons, and the two across it 1.42 each on average. These counts move charge from anions to cations, so they compare only between sites with like neighbours, and to about 0.03 electron. In our tests an imbalance of under 0.2 electron followed the gradient poorly.", "Where the asymmetry is near 1, Vzz's sign and axis say little."]}, "run_times": {"this_property": ["r²SCAN+rVV10 single point with electric field gradients (10 atoms, 140 k-points): 10 s on 16 vCPUs (AMD EPYC).", "r²SCAN+rVV10 single point (10 atoms, 140 k-points): 12 s on 16 vCPUs (AMD EPYC).", "Together these used 5.9 vCPU-minutes."]}}